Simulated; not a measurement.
{"formula": "CaMg3SiN4", "space_group": "I4_1/a", "property": "refractive index and optical absorption", "method": {"name": "r²SCAN by independent particles, moved to HSE06's gap, without excitons, local fields, phonons or spin–orbit coupling", "program": "dft", "known_error": "In our tests on 54 crystals with direct gaps over 1.2 eV, it missed the refractive index measured below the gap by 3% on average, while Abbe numbers were about a quarter too high, and absorption near the edge was often only half the measured."}, "notes": ["The onsets share the error of HSE06's gap. In our tests on 150 semiconductors to which it gave 1 to 4 eV, HSE06 missed the measured gap by 0.3 eV on average, and was up to about 1 eV too narrow in ionic ones.", "The remaining notes are on the crystal's structure and ground state.", "The gap in r²SCAN is typically 20 to 30% too narrow, by our tests."], "structure": {"origin_choice": 2, "cell": {"a": 11.376, "c": 13.413}, "sites": [["Ca", "16f", 0.2255, 0.0148, 0.4037], ["Mg", "16f", 0.0067, 0.3841, 0.3221], ["Mg", "16f", 0.0155, 0.0886, 0.0605], ["Mg", "16f", 0.0294, 0.094, 0.5612], ["Si", "16f", 0.0399, 0.0693, 0.8032], ["N", "16f", 0.0398, 0.3992, 0.9137], ["N", "16f", 0.0539, 0.4289, 0.699], ["N", "16f", 0.0877, 0.4226, 0.1843], ["N", "16f", 0.0992, 0.42, 0.4537]], "relaxed_in": "r²SCAN", "starting_structure": "a measured one from the Crystallography Open Database"}, "values": {"refractive_index_at_long_wavelengths": 2.09, "electronic_permittivity": 4.37, "refractive_index_at_589_nm": 2.16, "refractive_index_at_589_nm_by_polarisation": {"across c": 2.18, "along c": 2.11}, "birefringence_at_long_wavelengths": 0.056, "birefringence_at_589_nm": 0.069, "abbe_number": 23, "onset_of_direct_absorption_at_1_per_μm_eV": 4.25, "onset_above_band_gap_eV": 0.55, "onset_of_direct_absorption_at_10_per_μm_eV": 4.66, "direct_absorption_at_589_nm_per_μm": 0, "efficiency_of_an_ideal_solar_cell_0.5_μm_thick_by_direct_absorption_percent": 0.0}, "ground_state": {"method": "r²SCAN", "program": "dft", "energy_above_hull_meV_per_atom": 0, "magnetic_order": "none"}, "notes_on_the_results": {"notes": ["Every transition is moved up by 0.63 eV, which makes the least direct gap 3.90 eV, as in HSE06. The band gap in HSE06 is 3.70 eV, and without phonons nothing is absorbed between the two.", "The transition across r²SCAN's least direct gap, at Γ, is forbidden or nearly so: its Kane energy 2|p|²/m is under 0.01 eV. The first transition at that point whose mean Kane energy is 1 eV or more lies 0.35 eV higher.", "Direct absorption that is under 1 per μm, but can still matter in a thick piece, begins at the least direct gap of 3.90 eV.", "Some polarisation reaches 1 per μm at 4.24 eV, and at 4.45 eV all of them do, a spread of 0.21 eV. By axis, it is first reached at 4.24 eV across c and 4.45 eV along c.", "Up to 11 eV, the mean ε₂, smoothed, has a peak of 5.6 at 7.0 eV."]}, "run_times": {"this_property": ["HSE06 single point with band energies (72 atoms, 2×2×2 k-mesh, bands at 2 k-points): 51 s on 32 vCPUs (AMD EPYC).", "r²SCAN single point with independent-particle optics, 2 runs (72 atoms, 3×3×3 k-mesh): 35 s (1 k-point for the optics, 147 empty bands) and 11 min (235 empty bands) on 16 vCPUs (AMD EPYC).", "Together these used 3.7 vCPU-hours."]}}